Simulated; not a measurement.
{"title": "Self-diffusion of Si in Ti₃SiC₂, by Si vacancies", "series": ["Guests in Ti₃SiC₂, on the Si site"], "method": "Plane-wave PAW DFT in our DFT code, in a neutral periodic cell of the ideal crystal, of fixed size, at 0 K, with no zero-point energy or spin–orbit coupling. The learned potential PET-OMat-S 1.0 proposed starting structures, and gives none of the values. r²SCAN relaxed them with quicker settings: a 2×2×2 k-mesh, a smearing of 0.2 eV, coarser grids, larger cores for a host's late metals, and plane waves that fade out around 390 eV. r²SCAN's energies are single points at those structures, on a 6×6×4 mesh (interpolated from a coarser one) with that cutoff at 390 eV and a search for lower electronic and magnetic states, and are extrapolated from a smearing of 0.1 eV to none. PBEsol, RPBE and optB86b-vdW gave single points on the coarse mesh, with spin only where r²SCAN has moments and with those structures stretched to each one's own lattice, and take r²SCAN's correction for the mesh. ", "search": "The potential found 5 forms and tried 38 paths between them. r²SCAN then made 5 relaxations, screened the saddles that could matter by single points, and made 6 climbing-image elastic bands, from bent starts. No saddle's vibrations were calculated. The search allows one vacancy, within 6.1 Å of the guest, and at most one host atom on a wrong site, so it leaves out clusters of vacancies. This is diffusion through the perfect lattice, while in a real film grain boundaries are often much faster.", "definitions": "The guest is one marked atom of the host's. The migration barrier is the highest saddle of the lowest path found on which the guest can travel without end, over the defect's lowest form. The activation energy also has the cost of making the vacancy. A removed host atom joins its own pure element (hexagonal close-packed Ti; diamond-cubic Si; diamond), so energies for different sites aren't for one equilibrium. A relaxation volume is by how much the defect would swell the crystal at a fixed shape (which the bulk modulus also assumes), and directions are on the conventional cell's three axes.", "known_errors": "Against measurements, the main method's activation energies with equilibrium vacancies, taken at a pure element's chemical potential or midway between the two and not at these records' narrower limits, were 51% off on average (2.25 eV, and at worst 101% too high, for Mo in MoSi₂) for 10 cases in TiC, ZrC, NbC, NiAl, MoSi₂, TiSi₂, CoSi₂ and TiN, and 9 were too high. That misses our mark for the values. The other functionals erred alike. The cell's size and the search's limits explain a part. The rest, which wasn't tested, is probably that real samples are off stoichiometry, and diffuse by clusters of defects or along boundaries. So diffusion in a real film may be many decades faster. The barrier wasn't checked apart from the other terms. In tests, a final mesh 1.6 times as dense moved 9 barriers by 0.01 eV on average (0.4% of their size, and 0.03 eV at most), and 21 vacancies' formation energies by 0.03 eV on average (1.4% of their size, and 0.13 eV at most). Cells of twice the size moved 14 barriers by 0.09 eV on average (3.0% of their size, and 0.39 eV at most), and 12 vacancies' formation energies by 0.07 eV on average (2.3% of their size, and 0.29 eV at most). VASP in our DFT code's place moved 7 barriers by 0.01 eV on average (0.3% of their size, and 0.02 eV at most), and 4 vacancies' formation energies by 0.01 eV on average (0.3% of their size, and 0.02 eV at most). The search can miss a lower path or form. Of 53 routes that a test searched again, twice as hard and with other potentials, 4 ended with a saddle or a resting form over 0.1 eV lower, and 2 with one that much higher, by up to 23% of the barrier. ", "host": {"name": "Ti₃SiC₂", "structure": "layered MAX phase", "space_group": "P6_3/mmc (194)", "r²SCAN lattice constants, Å": [3.067, 3.067, 17.681], "r²SCAN bulk modulus, GPa": 193, "supercell": "192 sites, at least 12.27 Å from their images", "formation energy, eV per atom": {"r²SCAN": -0.97, "PBEsol": -0.93, "RPBE": -0.86, "optB86b-vdW": -0.93}, "r²SCAN mean Bader charges, e": {"Ti": 1.62, "Si": -1.04, "C": -1.92}}, "values": {"migration barrier, eV": {"r²SCAN": 0.63, "PBEsol": 0.76, "RPBE": 0.66, "optB86b-vdW": 0.71}, "vacancy's formation energy, eV": {"against pure Si": {"r²SCAN": 2.04, "PBEsol": 2.48, "RPBE": 1.96, "optB86b-vdW": 2.3}}, "activation energy with equilibrium vacancies, eV": {"against pure Si": {"r²SCAN": 2.67, "PBEsol": 3.24, "RPBE": 2.62, "optB86b-vdW": 3.01}}, "directions": "That barrier is for travel within the (0 0 1) plane or any equivalent. No way in all three dimensions was established. A vacancy that goes further than 6.1 Å from the guest wasn't tried, and might open more directions at that barrier.", "agreement": "r²SCAN, PBEsol, RPBE and optB86b-vdW put the migration barrier from 0.63 to 0.76 eV, a spread of 21% of r²SCAN's value."}, "rates": {"about": "Each is log₁₀ of a rate in s⁻¹, as ν exp(−E/kT) with that functional's energy. ν is 3.6 THz, the frequency in a sine-shaped well of the limiting hop's r²SCAN height, length and mass. That leaves out the entropy and the number of equivalent hops, which can add two or more decades, and an error of 0.1 eV is 0.75 decades at 400 °C.", "one vacancy's passages over the highest saddle": {"100 °C": {"r²SCAN": 4.1, "PBEsol": 2.2, "RPBE": 3.6, "optB86b-vdW": 2.9}, "400 °C": {"r²SCAN": 7.9, "PBEsol": 6.8, "RPBE": 7.6, "optB86b-vdW": 7.2}, "800 °C": {"r²SCAN": 9.6, "PBEsol": 9.0, "RPBE": 9.4, "optB86b-vdW": 9.2}}}, "the lowest form, in r²SCAN": {"form": "The guest is on a site of Si, 0.11 Å from its centre. Empty site: Si (3.0 Å from the guest).", "guest's nearest atoms' distances, Å": {"Ti": [2.63, 2.64, 2.7, 2.7, 2.74, 2.74], "Si": [2.84, 2.98, 3.13, 3.16, 3.17]}, "guest's Bader charge, e": -1.12, "guest's Bader volume, Å³": 22.3, "guest's moment, μB": 0.0, "relaxation volume, Å³": -0.1, "atoms around the guest (x y z from it, Å)": "Ti 0.03 -1.66 -2.05; Ti 0.03 -1.66 2.05; Ti -1.48 0.99 -2.03; Ti -1.48 0.99 2.03; Ti 1.59 0.97 2.01; Ti 1.59 0.97 -2.01; Si -1.42 -2.46 0.00; Si -2.98 0.08 0.00; Si -1.46 2.76 0.00; Si 1.59 2.73 0.00; Si 3.17 0.00 0.00"}, "the highest saddle, in r²SCAN": {"on a hop in which": "an atom of Si moves 2.95 Å", "that atom's nearest atoms' distances, Å": {"Si": [2.39, 3.11], "Ti": [2.51, 2.51, 2.83, 2.83, 2.83, 2.83]}, "guest's nearest atoms' distances, Å": {"Ti": [2.64, 2.64, 2.71, 2.71, 2.73, 2.73], "Si": [2.85, 3.04, 3.09, 3.13, 3.15]}, "guest's Bader charge, e": -1.09, "guest's Bader volume, Å³": 22.0, "guest's moment, μB": 0.01, "relaxation volume, Å³": 2.0, "atoms around the guest (x y z from it, Å)": "Ti -1.45 0.82 2.05; Ti -1.45 0.82 -2.05; Ti 1.60 0.82 2.03; Ti 1.60 0.82 -2.03; Ti 0.07 -1.84 2.02; Ti 0.07 -1.84 -2.02; Si -1.43 2.46 0.00; Si 1.57 2.60 0.00; Si -1.47 -2.72 0.00; Si 3.13 -0.09 0.00; Si 1.56 -2.74 0.00"}, "path": {"about": "Energies here are r²SCAN's with the quicker settings, over form A, which is the lowest with the final ones. These hops can be repeated without end, and each round advances the guest by 2.66 Å along [2 1 0] on average.", "forms": {"A": {"energy, eV": 0.0, "form": "The guest is on a site of Si, 0.11 Å from its centre. Empty site: Si (3.0 Å from the guest)."}, "B": {"energy, eV": 0.0, "form": "The guest is on a site of Si, 0.03 Å from its centre. Empty site: Si (5.3 Å from the guest)."}}, "hops": [{"from": "A", "to": "B", "in which": "an atom of Si moves 2.95 Å", "top, eV": 0.65}, {"from": "B", "to": "A", "in which": "an atom of Si moves 2.95 Å", "top, eV": 0.65}, {"from": "A", "to": "A", "in which": "the guest moves 2.96 Å", "top, eV": 0.63}, {"from": "A", "to": "A", "in which": "an atom of Si moves 2.96 Å", "top, eV": 0.63}]}, "run_times": ["r²SCAN relaxation of the perfect supercell, in our DFT code (192 atoms): 189 s on 16 vCPUs (AMD EPYC).", "r²SCAN single points at the full cutoff, on the fine mesh with a search for lower electronic states, and on the coarse mesh, in our DFT code, 7 runs (191 to 192 atoms): 1,131 to 2,945 s each on 32 vCPUs (AMD EPYC, Intel Xeon).", "single points in PBEsol, RPBE, optB86b-vdW, in our DFT code, 2 runs (191 to 192 atoms): 349 to 435 s each on 8 vCPUs (AMD EPYC, Intel Xeon).", "relaxations of a reference crystal or molecule in each functional, in our DFT code, 8 runs (2 to 12 atoms): 4 to 38 s each on 8 vCPUs (AMD EPYC).", "a search for forms and paths with the learned potential PET-OMat-S 1.0, which only proposes structures (191 atoms): 926 s on 8 vCPUs (Intel Xeon).", "a stretch of the search for the lowest path, which is many r²SCAN relaxations and elastic bands, in our DFT code, 3 runs (191 atoms): 2 to 3,083 s each on 16 vCPUs (AMD EPYC).", "single points in PBEsol, RPBE, optB86b-vdW, in our DFT code (191 atoms): 4,849 s on 16 vCPUs (AMD EPYC).", "single points in HSE06, in our DFT code (191 atoms): 112 s on one H200.", "a search for single sites' forms with the learned potential PET-OMat-S 1.0, which only proposes structures (191 atoms): 1,335 s on 4 vCPUs (AMD EPYC).", "r²SCAN relaxations of one site, in our DFT code (191 atoms): 210 s on 8 vCPUs (AMD EPYC)."]}